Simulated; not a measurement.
{"formula": "Ti3NTe", "space_group": "Cmcm", "property": "electric field gradients and quadrupole couplings", "method": {"name": "r²SCAN", "program": "dft", "known_error": "In our tests on 74 crystals, none a known magnet or with a U, 83 quadrupole couplings lay typically 10% from the measured ones, but small ones can be far off, and in four salts with nearly degenerate d orbitals Fe's Mössbauer splittings were mostly 1.6 to 3 times too large."}, "notes": ["The gradients are for atoms at rest. Vzz is the tensor's principal value of largest size. A coupling is the size of eQVzz/h, for the isotope's tabulated quadrupole moment Q (Stone, IAEA, INDC(NDS)-0833, 2021). A site's number counts its element's sites in the structure's order.", "Spin–orbit coupling is left out, which can move the gradients at and beside Te. In our tests it moved some heavy elements' by next to nothing, and Bi's in Bi₂Se₃ by over half.", "The gradients are those of the magnetic state, whose order, uneven filling of the orbitals or slight distortion can give a site a gradient or an asymmetry that the structure's symmetry forbids. Where it makes a site's atoms differ, the largest is given. An NQR line leaves out the hyperfine field of that order, which would split it."], "caution": "Some of these results are doubtful; see the notes after them.", "structure": {"cell": {"a": 3.366, "b": 11.129, "c": 8.025}, "sites": [["Ti", "4c", 0, 0.0379, 0.25], ["Ti", "8f", 0, 0.3861, 0.0495], ["N", "4a", 0, 0, 0], ["Te", "4c", 0, 0.7424, 0.25]], "relaxed_in": "r²SCAN", "starting_structure": "a calculated one from the Alexandria database"}, "values": {"sites": {"Ti1": {"Vzz_1e21_V_per_m2": -9.37, "asymmetry": 0.69, "isotope": "49Ti", "quadrupole_coupling_size_MHz": 55.9, "highest_NQR_line_MHz": 11.4}, "Ti2": {"Vzz_1e21_V_per_m2": 0.23, "asymmetry": 0.94, "isotope": "49Ti", "quadrupole_coupling_size_MHz": 1.4, "highest_NQR_line_MHz": 0.271}, "N": {"Vzz_1e21_V_per_m2": -1.61, "asymmetry": 0.3, "Vzz_axis": "towards a neighbouring Ti", "isotope": "14N", "quadrupole_coupling_size_MHz": 0.797, "highest_NQR_line_MHz": 0.658}, "Te": {"Vzz_1e21_V_per_m2": -11.0, "asymmetry": 0.66}}}, "ground_state": {"method": "r²SCAN", "program": "dft", "energy_above_hull_meV_per_atom": 120, "magnetic_order": "ferromagnetic", "kind_of_order_is_decided_in_this_method": false}, "notes_on_the_results": {"notes": ["By Löwdin's projections, N's p orbital along the axis of Vzz holds 1.45 electrons, and the two across it 1.41 each on average. These counts move charge from anions to cations, so they compare only between sites with like neighbours, and to about 0.03 electron. In our tests an imbalance of under 0.2 electron followed the gradient poorly.", "At Ti1, Ti2 and Te, a coarser mesh of k-points may change the gradient by up to a quarter, or by 0.04 × 10²¹ V/m² where it is small.", "Where the asymmetry is near 1, Vzz's sign and axis say little.", "The remaining notes are on the crystal's structure and ground state.", "The magnetic order is undecided, since the lowest states are too close to rank with confidence. DFT often gives a metal weak moments that the real one lacks, so this one's may not be real."]}, "run_times": {"this_property": ["r²SCAN single point with electric field gradients, 2 runs (10 atoms, spin-polarised): 44 s (1,280 k-points) and 2.5 min (2,688 k-points) on 16 vCPUs (Intel Xeon).", "r²SCAN single point (10 atoms, 600 k-points, spin-polarised): 34 s on 16 vCPUs (AMD EPYC).", "Together these used 62 vCPU-minutes."]}}